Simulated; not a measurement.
{"formula": "MgPd2Au", "space_group": "Fm-3m", "property": "Mössbauer parameters", "of": {"nucleus": "197Au"}, "method": {"name": "r²SCAN", "program": "dft", "known_error": "In our tests on ten salts, and no alloy, its splittings missed the measured ones by 0.4 mm/s on average, and by as much where they were small."}, "notes": ["The parameters are for atoms at rest. They are calculated with harder PAW data than usual. Velocities are for the γ ray of 77.3 keV.", "The values leave out spin–orbit coupling."], "structure": {"cell": {"a": 6.344}, "sites": [["Mg", "4a", 0, 0, 0], ["Pd", "8c", 0.25, 0.25, 0.25], ["Au", "4b", 0.5, 0.5, 0.5]], "relaxed_in": "r²SCAN", "starting_structure": "a calculated one from the Open Quantum Materials Database"}, "values": {"sites": {"Au": {"isomer_shift_mm_per_s": null, "quadrupole_splitting_mm_per_s": 0}}}, "ground_state": {"method": "r²SCAN", "program": "dft", "energy_above_hull_meV_per_atom": 40, "magnetic_order": "none"}, "notes_on_the_results": {"notes": ["At Au the isomer shift comes out as +1.80 mm/s.", "By Löwdin's projections, Au's d orbitals hold 9.77 electrons. These counts move charge from anions to cations, so they compare only between sites with like neighbours, and to about 0.03 electron.", "The isomer shift is against a source in Pt, from the density at the nucleus by a straight line that is fitted to the measured shifts of 12 sites. It misses those by nearly a fifth of their range, so the shift isn't given as a value.", "The remaining notes are on the crystal's structure and ground state.", "The crystal lies 40 meV per atom above another structure of this formula, one from OQMD in space group P4/mmm."]}, "run_times": {"this_property": ["r²SCAN single point with electric field gradients, 2 runs (4 atoms, 800 eV cutoff): 26 s (18×18×18 k-mesh) and 59 s (25×25×25 k-mesh) on 4 vCPUs (Intel Xeon).", "r²SCAN single point (4 atoms, 15×15×15 k-mesh): 13 s on 4 vCPUs (Intel Xeon).", "Together these used 6.5 vCPU-minutes."]}}